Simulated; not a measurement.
{"formula": "Hg3Tl6SeS2", "space_group": "C2/m", "property": "Bader charges", "method": {"name": "r²SCAN+rVV10, with Bader's analysis of the density", "program": "our DFT code", "known_error": "In our tests on over 100 crystals, our DFT code's and VASP's mean charges of an element differed by 0.01 e in the median, and by about 0.3 e at most, in perchlorates, where our DFT code's match a calculation with all the electrons."}, "notes": ["A Bader charge is not an oxidation state: in a salt it's usually smaller, and in an alloy it also counts how the atoms share the space.", "Our own script averages the atoms' charges, and gives any maximum of the density on a bond between two like atoms of a non-metal or metalloid to those atoms.", "Electrons between the atoms, as in an electride, count as an atom's unless the density has a maximum there.", "The values leave out spin–orbit coupling."], "structure": {"cell": {"a": 7.403, "b": 12.785, "c": 7.897, "beta": 107.92}, "sites": [["Hg", "2a", 0, 0, 0], ["Hg", "4g", 0, 0.3424, 0], ["Tl", "4i", 0.2248, 0, 0.7111], ["Tl", "8j", 0.245, 0.3281, 0.7183], ["Se", "2d", 0, 0.5, 0.5], ["S", "4h", 0, 0.1689, 0.5]], "relaxed_in": "r²SCAN+rVV10", "starting_structure": "a calculated one from the Alexandria database"}, "values": {"mean_charges_e": {"Hg": -0.1, "Tl": 0.5, "Se": -0.82, "S": -0.93}, "mean_basin_volumes_Å3": {"Hg": 33.4, "Tl": 28.3, "Se": 31.4, "S": 27.1}}, "ground_state": {"method": "r²SCAN+rVV10", "program": "our DFT code", "energy_above_hull_meV_per_atom": 52, "magnetic_order": "none"}, "run_times": {"this_property": ["Our DFT code, r²SCAN+rVV10 single point with Bader charges (12 atoms, 294 k-points): 40 s on 16 vCPUs (Intel Xeon)."]}}